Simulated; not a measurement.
{"formula": "Ba2ZrS4", "space_group": "I4/mmm", "property": "each d shell's own U and V, and the gap and moments with them", "method": {"name": "linear response for U and V in r²SCAN, starting from the crystal as relaxed in r²SCAN+rVV10", "program": "dft", "settings": {"element": "Zr"}, "run_in": "r²SCAN+U+V", "as_run": ["The DFT code calculated U and V by linear response in r²SCAN, without spin and with no atom moved, and repeated that until they were self-consistent."], "by_quantity": ["band gap: r²SCAN with its own U and V"], "in_general": "U, the repulsion within a d shell, and V, that with the ligands' p shells, come from their occupations' response to shifted levels, self-consistently in r²SCAN, on the ground state's structure and magnetic order. A U belongs to its functional and orbitals, here the 2+ ions'. Gaps missed measured ones by 0.4 eV on average in chlorides, bromides and chalcogenides, and 1 in oxides. MnF₂'s is over 3 eV too narrow. The DFT code calculates the states, their responses and each U and V. Our own scripts take means, gaps and orbitals' shares from its outputs, and the middle of any V that it gives only as a range.", "caveats": ["U and V are calculated, but the orbitals on which they act were chosen here partly for giving gaps nearer to some measured ones, perhaps including this crystal's."]}, "notes": ["The DFT code calculated U and V by linear response in r²SCAN, without spin and with no atom moved, and repeated that until they were self-consistent."], "values": {"mean_U_by_linear_response_in_r²SCAN_in_eV": 3.45, "mean_V_to_the_ligands_by_linear_response_in_r²SCAN_in_eV": 0.82, "band_gap_by_r²SCAN+U+V_in_eV": 1.63, "band_gap_by_r²SCAN+U_with_its_own_U_and_no_V_in_eV": 1.49, "largest_moment_of_an_atom_by_r²SCAN+U+V_in_μB": 0}, "structure": {"cell": {"a": 4.959, "c": 15.761}, "sites": [["Ba", "4e", 0, 0, 0.3582], ["Zr", "2a", 0, 0, 0], ["S", "4c", 0, 0.5, 0], ["S", "4e", 0, 0, 0.1636]], "relaxed_in": "r²SCAN+rVV10", "starting_structure": "a calculated one from the Materials Project"}, "notes_on_the_results": {"notes": ["U: Zr 3.45 eV. V: Zr–S 0.82 eV at 2.48 to 2.58 Å.", "Raising the d levels of one Zr atom drives electrons out of its shell at 0.406 per eV with the potential held, and at 0.190 once the other electrons have responded. U is roughly the difference of those two rates' reciprocals.", "Occupations of the natural d orbitals, out of 1: Zr, 2.20 electrons, 0.33, 0.31, 0.16 × 3 of each spin.", "Band gap: U and V give 1.63 eV, the same U alone gives 1.49 eV, and plain r²SCAN gives 0.87 eV.", "Within 0.3 eV of the k-mesh's band edges, the valence band is 96% S p, and the conduction band 85% Zr d and 15% other orbitals. Here d is counted on the 2+ ions' orbitals, and the other orbitals are all the rest, such as s bands and the other cations' empty shells."]}, "run_times": {"this_calculation": ["r²SCAN+U+V self-consistent Hubbard parameters by DFPT with ground states and bands (7 atoms, 9 k-points, 9-point q-mesh): 94 s on 4 vCPUs (AMD EPYC)."]}}